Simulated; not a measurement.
{"formula": "CuAg2Au", "space_group": "I4/mmm", "property": "relaxed structure and formation energy", "method": {"name": "r²SCAN", "program": "dft", "known_error": "On alloys and other crystals with few anions or none in our tests, it missed measured formation enthalpies by 0.05 eV per atom and volumes by 1.5% on average. Its competing phases and elements may have used any of our builds. Put on one zero, their energies agreed within 0.13 meV per atom in nine of ten, but about one magnetic run in fifty ended in another state."}, "notes": ["A learned potential took the relaxation's first steps, and DFT finished it. No distortion of lower symmetry was looked for, except any that an order of spins or orbitals brings, so the crystal may be unstable against one.", "The values with spin–orbit coupling rest on a further run, with no atom moved. All the others leave it out.", "The hull is built from a list of measured and predicted phases of these elements, in the same method. Most of those were relaxed by a learned potential and then loosely by DFT, which in a few left the potential's cell as it was.", "In our tests the cohesive energies of 22 transition metals missed by 0.4 eV per atom on average, and a compound carries its elements' errors in proportion.", "The states at the Fermi level are averaged over about 0.1 eV.", "A label such as Ag1 counts that element's sites, in the structure's order.", "The formation energy is relative to fcc Cu, fcc Ag and fcc Au.", "Our list of phases has no other structure of this formula, so none was compared."], "values": {"formation_energy_eV_per_atom": -0.026, "energy_above_hull_meV_per_atom": 27, "cohesive_energy_eV_per_atom": 3.29, "band_gap_eV": 0.0, "states_at_fermi_level_per_eV_per_atom": 0.27, "unenhanced_sommerfeld_coefficient_mJ_per_K2_per_mol_of_atoms": 0.63, "density_g_per_cm3": 12.44, "volume_Å3_per_atom": 15.89, "magnetic_order": "none", "formation_energy_with_spin_orbit_eV_per_atom": -0.029, "band_gap_with_spin_orbit_eV": 0.0, "states_at_fermi_level_with_spin_orbit_per_eV_per_atom": 0.27, "dimensions_of_bonding": 3, "is_polar": false, "nearest_neighbours_Å": {"Cu–Au": 2.66, "Cu–Ag": 2.69, "Ag–Ag": 2.89}, "neighbours": {"Cu": "4 Au at 2.66 Å, 4 Ag at 2.69 Å and 4 Cu at 2.89 Å [cuboctahedron]", "Ag1": "8 Ag (4 at 2.89 and 4 at 2.90 Å) and 4 Au at 2.93 Å [cuboctahedron]", "Ag2": "4 Cu at 2.69 Å, 4 Au at 2.89 Å and 4 Ag at 2.90 Å [cuboctahedron]", "Au": "4 Cu at 2.66 Å and 8 Ag (4 at 2.89 and 4 at 2.93 Å) [cuboctahedron]"}, "lowest_mixture_of_other_formulas": [{"formula": "Ag3Au", "space_group": "Pm-3m", "share_of_atoms": 0.667, "formation_energy_eV_per_atom": -0.059, "structure_is_from": "the Materials Project"}, {"formula": "Cu3Au", "space_group": "Pm-3m", "share_of_atoms": 0.333, "formation_energy_eV_per_atom": -0.041, "structure_is_from": "the Materials Project"}], "energy_above_that_mixture_meV_per_atom": 27}, "structure": {"cell": {"a": 4.081, "c": 15.264}, "sites": [["Cu", "4d", 0, 0.5, 0.25], ["Ag", "4c", 0, 0.5, 0], ["Ag", "4e", 0, 0, 0.1348], ["Au", "4e", 0, 0, 0.3621]], "relaxed_in": "r²SCAN", "before_relaxation": {"source": "a calculated one from the Alexandria database", "space_group": "I4/mmm", "cell": {"a": 4.143, "c": 15.41}, "sites": [["Cu", "4d", 0, 0.5, 0.25], ["Ag", "4c", 0, 0.5, 0], ["Ag", "4e", 0, 0, 0.1348], ["Au", "4e", 0, 0, 0.3621]]}}, "notes_on_the_results": {"notes": ["No lower state came from starting with parallel spins."]}, "run_times": {"relaxation_and_ground_state": ["The learned potential PET-MAD, first guess at the structure, which DFT may not use (8 atoms): 12 s on 4 vCPUs (AMD EPYC).", "r²SCAN single point, 5 runs (8 atoms): from 11 s (243 k-points, light settings) to 26 s (800 k-points) on 4 vCPUs, summing to 79 s.", "r²SCAN relaxation (8 atoms, 400 k-points, 7 steps): 45 s on 4 vCPUs (Intel Xeon).", "r²SCAN relaxation (8 atoms, 800 k-points, 5 steps): 13 s on 16 vCPUs (AMD EPYC).", "r²SCAN single point with band energies (8 atoms, 400 k-points, bands at 172 k-points): 46 s on 4 vCPUs (AMD EPYC).", "r²SCAN single point with density of states (8 atoms, 147 k-points, 1,176-point k-mesh for the density of states): 24 s on 4 vCPUs (AMD EPYC).", "r²SCAN+SOC single point with density of states (8 atoms, 147 k-points, 1,176-point k-mesh for the density of states): 17 s on 16 vCPUs (AMD EPYC).", "Together these used 22 vCPU-minutes."]}}